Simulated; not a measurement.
{"formula": "Ge5As2Te8", "space_group": "P-3m1", "property": "lattice thermal conductivity", "of": {"temperature_K": 300}, "method": {"name": "harmonic phonons by finite displacements in r²SCAN+rVV10", "program": "Our DFT code for the forces and phonopy 4.13 for the interpolation, with our own scripts for the force constants and sums", "known_error": "In our tests of r²SCAN, 11 of 136 crystals with a measured structure had an imaginary mode, and in 7 crystals whose lowest mode was at 20i to 73i cm⁻¹, VASP's lay within 9 cm⁻¹ of it."}, "notes": ["The electrons are smeared by 0.15 eV, which weakens any anomaly that comes from the Fermi surface.", "In a metal an imaginary mode can depend on the functional: in our test on a compound without moments, one of about 70i cm⁻¹ in r²SCAN was a real 75 in PBEsol.", "The k-points can move a metal's low modes far: in our tests a denser mesh raised one by half in one metal, and made a large imaginary one real in another.", "The values leave out spin–orbit coupling."], "caution": "Some of these results are doubtful; see the notes after them.", "structure": {"cell": {"a": 4.149, "c": 27.005}, "sites": [["Ge", "1a", 0, 0, 0], ["Ge", "2d", "1/3", "2/3", 0.1286], ["Ge", "2d", "1/3", "2/3", 0.7424], ["As", "2c", 0, 0, 0.3884], ["Te", "2c", 0, 0, 0.1922], ["Te", "2d", "1/3", "2/3", 0.3201], ["Te", "2d", "1/3", "2/3", 0.5552], ["Te", "2d", "1/3", "2/3", 0.9359]], "relaxed_in": "r²SCAN+rVV10", "starting_structure": "a calculated one from the Materials Project"}, "values": {"conductivity_W_per_m_K": null}, "ground_state": {"method": "r²SCAN+rVV10", "program": "our DFT code", "energy_above_hull_meV_per_atom": 37, "magnetic_order": "none"}, "notes_on_the_results": {"notes": ["No conductivity was calculated, since the Boltzmann equation needs every phonon to be real.", "The imaginary modes weren't calculated again with more k-points, although too few can make one where the bands are steep.", "There are imaginary modes at 4 of the 4 wavevectors that were calculated. The lowest calculated mode is 90i cm⁻¹ at Γ. It has 46% of its kinetic energy on Ge, 34% on Te and 20% on As, and moves the atoms mostly perpendicular to c. So the crystal, as calculated, would distort at 0 K, unless zero-point motion prevents it. Heat can make such a structure stable, which harmonic phonons can't show.", "The remaining notes are on the crystal's structure and ground state.", "Learned potentials relaxed some other structures of this formula and put them higher, and DFT didn't calculate them, so one may still be lower.", "The ground state's bands, in r²SCAN+rVV10, touch or overlap only slightly, and that functional can close a real gap."]}, "run_times": {"this_property": ["Our DFT code, r²SCAN+rVV10 single point, 57 runs: from 10 s (15 atoms, 200 k-points) to 1.9 min (30 atoms, 100 k-points) on 16 vCPUs, summing to 67 min.", "phonopy, phonon spectrum and thermal properties from given force constants (15 atoms): 2 s on 4 vCPUs (AMD EPYC).", "phonopy, phonon density of states from given force constants (15 atoms): 1 s on 4 vCPUs (AMD EPYC).", "Together these used 18 vCPU-hours."]}}